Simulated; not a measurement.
{"formula": "CoRh5Ga6", "space_group": "Immm", "property": "orbital make-up of the electronic states", "method": {"name": "r²SCAN, with Löwdin's projections of the states", "program": "our DFT code", "known_error": "In our tests on 61 crystals, our DFT code and VASP agreed within 0.05 eV on a centre and 1 point on a share nine times in ten, but another choice of orbitals often changes a share by 10 to 60% of itself, and typically moves a centre by 0.1 eV, or by 0.3 for an early metal's d and 0.7 for a metal's p."}, "notes": ["Our DFT code projects the states on free atoms' orbitals, made orthogonal by Löwdin's method, and our own script averages over energy, so counts and shares are approximate.", "A shell's centre is the mean energy of the middle 80% of its filled states, over all its element's atoms, and its marks are the means around their 10% and 90% points. Its count includes its share of the bonds, so a formally empty shell has one too.", "Energies are from the Fermi level, and states are counted down to −12 eV, or −17 for Ga 4s and Ga 4p. A shell may have gaps between its marks, so its centre is a mean and needn't be a level. Weight in a distant band can pull a mark far out, and the centre too.", "Densities of states are of both spins, and are converged to about 5%, except beside narrow peaks and in dips. Those at the Fermi level are averaged over about 0.1 eV, so beside a steep edge they take in its tail.", "The rest of the states lies in shells that aren't named, such as most elements' outer s, or in no orbital, as between the atoms. Most metals' empty p shells aren't projected on, so their neighbours' counts and shares take in part of that weight.", "The remaining notes are on the crystal's structure and ground state.", "r²SCAN puts the magnetic metals Cr, Fe and Co too low in energy beside many of their compounds, so one that has been made can seem unstable, most of all where that element is among its competing phases.", "r²SCAN can give a metal moments that are too large, or that the real one lacks, and can choose the wrong order."], "values": {"filled_shells": {"Co 3d": {"electrons_per_atom": 7.9, "centre_eV": -2.26, "lower_mark_eV": -4.2, "upper_mark_eV": -1.1}, "Rh 4d": {"electrons_per_atom": 8.4, "centre_eV": -3.2, "lower_mark_eV": -5.8, "upper_mark_eV": -1.5}, "Ga 4s": {"electrons_per_atom": 1.0, "centre_eV": -8.2, "lower_mark_eV": -10.5, "upper_mark_eV": -4.9}, "Ga 4p": {"electrons_per_atom": 2.1, "centre_eV": -4.83, "lower_mark_eV": -8.9, "upper_mark_eV": -1.6}}, "states_at_the_fermi_level_per_eV_per_atom": 0.34, "mean_states_per_eV_per_atom_in_ranges_from_the_fermi_level": {"−1.5 to 0 eV": 0.41, "−0.3 to 0 eV": 0.27, "0 to 0.3 eV": 0.38, "0 to 1.5 eV": 0.45}, "shares_at_the_fermi_level_percent": {"Rh 4d": 55, "Ga 4p": 22, "Co 3d": 10, "Ga 4s": 8, "the rest": 6}, "states_at_the_fermi_level_per_eV_per_atom_of_its_element": {"Co 3d": 0.4, "Rh 4d": 0.45, "Ga 4s": 0.051, "Ga 4p": 0.15}}, "structure": {"cell": {"a": 4.219, "b": 5.973, "c": 12.677}, "sites": [["Co", "2a", 0, 0, 0], ["Rh", "2d", 0.5, 0, 0.5], ["Rh", "4i", 0, 0, 0.3344], ["Rh", "4j", 0.5, 0, 0.1683], ["Ga", "4h", 0, 0.2581, 0.5], ["Ga", "8l", 0, 0.2461, 0.1638]], "relaxed_in": "r²SCAN", "starting_structure": "a calculated one from the Alexandria database"}, "ground_state": {"method": "r²SCAN", "program": "our DFT code", "energy_above_hull_meV_per_atom": 7, "magnetic_order": "antiferromagnetic"}, "notes_on_the_results": {"notes": ["Within 1.5 eV of the Fermi level the density of states, per eV and atom and averaged over about 0.1 eV, is highest (0.94) at −1.40 eV. Within 1.5 eV of the Fermi level it is lowest (0.17) at −0.40 eV."]}, "run_times": {"this_property": ["Our DFT code, r²SCAN single point with density of states (24 atoms, 245 k-points, 1,152-point k-mesh for the density of states, spin-polarised): 3.8 min on 16 vCPUs (AMD EPYC)."]}}